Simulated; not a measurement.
{"formula": "Pd2Si3", "space_group": "P6_3/mmc", "property": "orbital make-up of the electronic states", "method": {"name": "r²SCAN, with Löwdin's projections of the states", "program": "our DFT code", "known_error": "In our tests on 61 crystals, our DFT code and VASP agreed within 0.05 eV on a centre and 1 point on a share nine times in ten, but another choice of orbitals often changes a share by 10 to 60% of itself, and typically moves a centre by 0.1 eV, or by 0.3 for an early metal's d and 0.7 for a metal's p."}, "notes": ["Our DFT code projects the states on free atoms' orbitals, made orthogonal by Löwdin's method, and our own script averages over energy, so counts and shares are approximate.", "A shell's centre is the mean energy of the middle 80% of its filled states, over all its element's atoms, and its marks are the means around their 10% and 90% points. Its count includes its share of the bonds, so a formally empty shell has one too.", "Energies are from the Fermi level, and states are counted down to −12 eV, or −17 for Si 3p. A shell may have gaps between its marks, so its centre is a mean and needn't be a level. Weight in a distant band can pull a mark far out, and the centre too.", "Densities of states are of both spins, and are converged to about 5%, except beside narrow peaks and in dips. Those at the Fermi level are averaged over about 0.1 eV, so beside a steep edge they take in its tail.", "The rest of the states lies in shells that aren't named, such as most elements' outer s, or in no orbital, as between the atoms. Most metals' empty p shells aren't projected on, so their neighbours' counts and shares take in part of that weight."], "structure": {"cell": {"a": 3.851, "c": 12.252}, "sites": [["Pd", "4f", "1/3", "2/3", 0.1417], ["Si", "2b", 0, 0, 0.25], ["Si", "4f", "1/3", "2/3", 0.5564]], "relaxed_in": "r²SCAN", "starting_structure": "a calculated one from the Alexandria database"}, "values": {"filled_shells": {"Pd 4d": {"electrons_per_atom": 9.2, "centre_eV": -4.78, "lower_mark_eV": -6.9, "upper_mark_eV": -2.8}, "Si 3p": {"electrons_per_atom": 2.7, "centre_eV": -4.28, "lower_mark_eV": -8.5, "upper_mark_eV": -1.0}}, "states_at_the_fermi_level_per_eV_per_atom": 0.24, "mean_states_per_eV_per_atom_in_ranges_from_the_fermi_level": {"−1.5 to 0 eV": 0.3, "−0.3 to 0 eV": 0.27, "0 to 0.3 eV": 0.24, "0 to 1.5 eV": 0.31}, "shares_at_the_fermi_level_percent": {"Si 3p": 58, "Pd 4d": 25, "the rest": 18}, "states_at_the_fermi_level_per_eV_per_atom_of_its_element": {"Pd 4d": 0.15, "Si 3p": 0.23}}, "ground_state": {"method": "r²SCAN", "program": "our DFT code", "energy_above_hull_meV_per_atom": 143, "magnetic_order": "none"}, "notes_on_the_results": {"notes": ["Within 1.5 eV of the Fermi level the density of states, per eV and atom and averaged over about 0.1 eV, is highest (0.38) at the upper end of that range. Within 1.5 eV of the Fermi level it is lowest (0.24) at +0.10 eV."]}, "run_times": {"this_property": ["Our DFT code, r²SCAN single point with density of states (10 atoms, 363 k-points, 2,400-point k-mesh for the density of states): 10 s on 16 vCPUs (AMD EPYC)."]}}